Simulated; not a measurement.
{"formula": "CuInS2", "space_group": "R3m", "property": "Seebeck coefficient against doping and temperature", "of": {"carriers": "holes"}, "method": {"name": "Boltzmann equation at a constant relaxation time, on HSE06's bands with spin–orbit coupling", "program": "The DFT code and BoltzTraP2 26.3.1", "known_error": "In our tests on five undoped semimetals at 300 K, it had the wrong sign in two, and missed the measured coefficients by 8 to 79 μV/K, while it gave another, Fe₂VAl, a false gap of about 1 eV. In later tests with the DFT code on ScAs and WSi₂, whose bands overlap by over 1 eV, it had the right signs, and missed their small coefficients by up to 7 μV/K. In our tests on 16 doped crystals with gaps under 1 eV in r²SCAN, it missed 66 measured coefficients by 20 μV/K in the median, and nine in ten by under 70. Our tests had bands that were fitted to HSE06's levels at fewer k-points."}, "notes": ["The undoped values hang on the gap, and the coefficient above all on the assumption that electrons and holes have the same relaxation time.", "Each mass is that of one parabolic band with as many holes and the same conductivity or Seebeck coefficient. Those are of the holes alone, and count the undoped crystal's own among them.", "While one sign of carrier conducts, the coefficient depends on how the relaxation time changes with energy, and not on its length. The second set of values has scattering in proportion to the density of states, which in doped crystals missed measurements by more, nearly always falling short, and sometimes had the wrong sign.", "Doping only moves the Fermi level in the static crystal's bands, which is crude at 10²¹ per cm³. Phonon drag and polarons are left out, and whether the crystal can be so doped or so heated isn't calculated.", "The remaining notes are on the crystal's structure and ground state.", "r²SCAN puts Cu's and Ag's filled d levels too high, so such a compound's gap is typically 0.6 to 1.1 eV too narrow, and can close."], "caution": "Some of these results are doubtful; see the notes after them.", "structure": {"cell": {"a": 3.919, "c": 19.175}, "sites": [["Cu", "3a", 0, 0, 0], ["In", "3a", 0, 0, 0.4809], ["S", "3a", 0, 0, 0.3557], ["S", "3a", 0, 0, 0.8745]], "relaxed_in": "r²SCAN", "starting_structure": "a calculated one from the Alexandria database"}, "values": {"net_doping_per_cm3": [1e+18, 1e+19, 1e+20, 1e+21], "seebeck_coefficient_microvolt_per_K": {"300 K": [-32, 98, 150, 49], "600 K": [-31, 11, 190, 88], "900 K": [-27, -8, 148, 116]}, "seebeck_coefficient_with_scattering_by_density_of_states_microvolt_per_K": {"300 K": [-101, -127, 5, 39], "600 K": [-84, -94, -105, 63], "900 K": [-79, -84, -105, 58]}, "seebeck_coefficient_by_axis_microvolt_per_K": {"a": {"300 K": [-8, 122, 153, 49], "600 K": [2, 50, 204, 88], "900 K": [10, 33, 180, 117]}, "c": {"300 K": [-134, -72, 87, 18], "600 K": [-147, -150, -31, 44], "900 K": [-148, -152, -139, 57]}}, "conductivity_over_relaxation_time_1e18_per_ohm_m_s": {"300 K": [0.77, 0.77, 3.5, 32], "600 K": [2.3, 2.2, 3.9, 32], "900 K": [4.3, 4.2, 5.0, 31]}, "conductivity_over_relaxation_time_by_axis_1e18_per_ohm_m_s": {"a": {"300 K": [0.93, 1.0, 5.0, 47], "600 K": [2.7, 2.6, 5.5, 47], "900 K": [5.0, 4.9, 6.7, 46]}, "c": {"300 K": [0.43, 0.29, 0.5, 1.8], "600 K": [1.5, 1.3, 0.67, 1.7], "900 K": [3.1, 2.8, 1.5, 1.7]}}, "undoped_seebeck_coefficient_microvolt_per_K": {"300 K": -46, "600 K": -36, "900 K": -29}, "undoped_seebeck_coefficient_with_scattering_by_density_of_states_microvolt_per_K": {"300 K": -96, "600 K": -83, "900 K": -79}, "undoped_seebeck_coefficient_by_axis_microvolt_per_K": {"a": {"300 K": -24, "600 K": -3, "900 K": 8}, "c": {"300 K": -136, "600 K": -147, "900 K": -148}}, "undoped_conductivity_over_relaxation_time_1e18_per_ohm_m_s": {"300 K": 0.79, "600 K": 2.3, "900 K": 4.3}, "undoped_conductivity_over_relaxation_time_by_axis_1e18_per_ohm_m_s": {"a": {"300 K": 0.96, "600 K": 2.7, "900 K": 5.0}, "c": {"300 K": 0.46, "600 K": 1.6, "900 K": 3.1}}, "undoped_carriers_of_each_sign_per_cm3": {"300 K": 3.8e+18, "600 K": 1.4e+19, "900 K": 3e+19}, "fermi_level_below_the_valence_band_top_eV": {"300 K": [-0.03, -0.01, 0.07, 0.25], "600 K": [-0.08, -0.07, 0.03, 0.24], "900 K": [-0.13, -0.12, -0.02, 0.23]}, "conductivity_mass_in_electron_masses": {"300 K": [0.67, 0.69, 0.81, 0.88], "600 K": [0.81, 0.81, 0.83, 0.89], "900 K": [0.85, 0.85, 0.86, 0.91]}, "seebeck_mass_in_electron_masses": {"300 K": [0.99, 1.0, 1.4, 1.6], "600 K": [1.4, 1.4, 1.5, 1.5], "900 K": [1.5, 1.5, 1.5, 1.5]}, "highest_power_factor_over_relaxation_time_1e10_W_per_m_K2_s": {"300 K": 10, "600 K": 27, "900 K": 43}, "doping_at_that_power_factor_per_cm3": {"300 K": 3e+20, "600 K": 5e+20, "900 K": 7e+20}, "seebeck_coefficient_at_that_power_factor_microvolt_per_K": {"300 K": 96, "600 K": 128, "900 K": 137}, "with_a_coefficient_of_at_least_100_microvolt_per_K": {"highest_power_factor_over_relaxation_time_1e10_W_per_m_K2_s": {"300 K": 10}, "doping_at_that_power_factor_per_cm3": {"300 K": 3e+20}, "seebeck_coefficient_at_that_power_factor_microvolt_per_K": {"300 K": 101}}, "gap_of_these_bands_eV": 0.0}, "ground_state": {"method": "r²SCAN", "program": "dft", "energy_above_hull_meV_per_atom": 73, "magnetic_order": "none"}, "notes_on_the_results": {"notes": ["Those differ slightly, which adds to the error of any difference between the runs, and can by itself fail a check.", "HSE06's levels were calculated at every k-point. A rough fit to them, from r²SCAN's bands, served only to choose the first of those k-points.", "The bands have next to no gap or overlap, against an overlap of 0.04 eV in r²SCAN with spin–orbit coupling. A narrow gap or an overlap can change much with the method, and these results with it.", "Within 0.3 eV of their top, the valence bands have maxima at a point near k = (0, 0, 0.19) (2 valleys). Here k is in the reciprocal axes of the conventional cell. Valleys with a barrier of under 15 meV between them count as one. Where two bands cross, the interpolation can make the crossing look like a valley.", "The sums count the calculated bands' states within 1.2 eV of the band edges, with BoltzTraP2's limit on the Fermi function's argument (fd._FD_XMAX) set to 60. For the second set, our script finds the mean squared velocity at each energy in bins of 0.005 meV, on up to eight randomly shifted k-meshes.", "BoltzTraP2 interpolated the bands from 156 k-points that symmetry leaves distinct, and misses further points near the edges by about 1 meV. As a check, the sums were repeated with those further points in the interpolation, and on a coarser mesh of the interpolated bands, each time with other random shifts. That changes the given tables of Seebeck coefficients and conductivities by 2% or less, with a coefficient's size taken as at least 86 μV/K and at most 500.", "If the real crystal has a gap, even HSE06 may leave it too narrow or closed, since the structure was relaxed without one, which can move the bonds that set it.", "The undoped crystal's own electrons and holes change the coefficient by 10 μV/K or more up to 10¹⁹ per cm³ at 300 K, up to 10²⁰ at 600 K and up to 10²⁰ at 900 K, and the second set's often at heavier doping and lower temperature too. Those values, of which some even have their sign reversed, hang on the gap, and on giving electrons and holes the same relaxation time.", "The values without an axis are for grains of all orientations side by side. It can conduct under 5% as well along c as it does at best, so the coefficient there is of little use, and a few carriers of the other sign can set it.", "The highest power factor is sought among the dopings of 10¹⁷ to 10²¹ per cm³ that give the coefficient the carriers' own sign, and leave the Fermi level within 0.5 eV of the gap. At 300 K its coefficient is under 100 μV/K in size, so the carriers' own conduction of heat would leave a poor thermoelectric.", "The remaining notes are on the crystal's structure and ground state.", "The crystal lies 73 meV per atom above another structure of this formula, a measured one (COD 9009929) in space group I-42d."]}, "run_times": {"this_property": ["r²SCAN+SOC single point with band energies, 7 runs (4 atoms, 784 k-points): from 5 s (bands at 16 k-points) to 27 s (bands at 109 k-points) on 16 vCPUs, summing to 80 s.", "Gaussian-process model of a hybrid's correction to the bands, 5 runs: 1 to 3 s each on 4 vCPUs (AMD EPYC), summing to 11 s.", "HSE06+SOC single point with band energies, 4 runs (4 atoms, 108 k-points, light settings): from 43 s to 2.0 min (both of those: bands at 20 k-points) on 16 vCPUs, summing to 5.5 min.", "HSE06+SOC single point with band energies, 3 runs (4 atoms, 108 k-points, light settings): from 90 s (bands at 5 k-points) to 58 min (bands at 186 k-points) on 16 vCPUs (Intel Xeon), summing to 62 min.", "BoltzTraP2, band interpolation and Boltzmann transport, 3 runs (4 atoms, 8 bands): from 33 s to 60 s (both of those: 156 irreducible k-points) on 4 vCPUs (AMD EPYC), summing to 2.1 min.", "BoltzTraP2, band interpolation and search for valleys (4 atoms, 8 bands, 156 irreducible k-points): 23 s on 4 vCPUs (AMD EPYC).", "Together these used 18 vCPU-hours."]}}